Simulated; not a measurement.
{"formula": "Sc3PtIn2", "space_group": "Cmmm", "property": "optical response and colour of a metal", "method": {"name": "r²SCAN", "program": "dft", "known_error": "In our tests on 21 metals, its reflectance near 633 nm missed the measured one by 4 percentage points in the median, but by 19 to 28 in copper, TiN and AuAl₂, and in an earlier test by 38 in VN."}, "notes": ["The spectrum is that of independent particles, without local fields or spin–orbit coupling. The free electrons' damping isn't calculated, but taken as 0.1 eV. The transitions between bands are smeared by 0.1 eV, and their lifetimes, which would smooth peaks and dips, are left out.", "A reflectance is a flat surface's at normal incidence, and the colour is that of its mirror reflection in daylight. They and ε are means over polarisations. The film is free-standing and has that mean ε, and the sunlight is AM1.5G. The sphere is far smaller than the wavelength, and a value for a range is a mean over photon energy.", "The lowest plasmon is taken as the first energy at which ε₁ rises through zero with an ε₂ under 2, or under 5 if that zero is sharp. The strongest peak of energy loss can lie far higher. Over 8 eV ε₁ often grazes zero, so the plasmon can be many eV wide, and another zero could have counted. Its energy hasn't been tested against measurement."], "values": {"unscreened_plasma_energy_of_free_electrons_eV": 2.88, "least_unscreened_plasma_energy_over_polarisations_eV": 2.47, "polarisation_of_plasmon_and_onset": "along c", "lowest_plasmon_eV": 12.44, "interband_onset_eV": null, "reflectance_percent": {"450 nm": 48, "550 nm": 50, "633 nm": 51, "650 nm": 51}, "permittivity_at_633_nm": {"ε1": 1.6, "ε2": 18}, "interband_ε2": {"0.5 eV": 41, "0.75 eV": 33, "1 eV": 30, "1.25 eV": 26, "1.5 eV": 23, "2 eV": 18, "3 eV": 13, "5 eV": 11}, "colour_CIELAB": {"L*": 76, "a*": -1, "b*": 2, "C*": 2}, "sunlight_absorbed_by_an_opaque_piece_percent": 46, "daylight_through_a_10_nm_film_percent": 26, "width_of_hyperbolic_range_eV": 0.0, "absorption_of_a_small_sphere_in_water_um2_per_um3": {"400 to 700 nm": 16, "700 to 1350 nm": 5.5}, "mean_interband_ε2_from_800_to_2500_nm": 30}, "structure": {"cell": {"a": 4.753, "b": 14.69, "c": 7.168}, "sites": [["Sc", "4k", 0, 0, 0.2459], ["Sc", "8n", 0, 0.3263, 0.2172], ["Pt", "4i", 0, 0.1403, 0], ["In", "2b", 0.5, 0, 0], ["In", "2c", 0.5, 0, 0.5], ["In", "4j", 0, 0.1686, 0.5]], "relaxed_in": "r²SCAN", "starting_structure": "a calculated one from the Alexandria database"}, "ground_state": {"method": "r²SCAN", "program": "dft", "energy_above_hull_meV_per_atom": 59, "magnetic_order": "none"}, "notes_on_the_results": {"notes": ["The free electrons' plasma energy is 2.88 eV (2.9 along a, 2.5 along b and 3.3 along c). The plasmon is given for light polarised along c, where the crystal conducts best. That polarisation's ε₁ first rises through zero at 1.17 eV, but with an ε₂ of 26 that is too damped to count as a plasmon. The lowest zero that is sharp, or has little loss, is the plasmon at 12.44 eV.", "For light polarised along c, the ε₂ of the transitions between bands is already over 1 at 0.3 eV, the lowest energy that is looked at, so no onset is given. A clear window, in which it stays under 1 just above the plasmon, is looked for only where the plasmon lies under 5 eV.", "At 633 nm, depending on the polarisation, it reflects 52% along a, 52% along b and 49% along c, a contrast of 4 points by the unrounded values.", "The absorption of a small sphere of it in water has no strong, clear peak between 0.5 and 5 eV, but rises to 46 μm² per μm³ by 5 eV. The sphere's plasmon needs ε₁ near −3.5 and a small ε₂.", "From 2.32 eV to 4.05 eV, ε₁ is negative for one polarisation and positive for another, and that is the widest of several such stretches. But to count as hyperbolic it has to be larger in size than ε₂ in both, and no such range is 0.05 eV wide. Within that stretch it comes nearest at 3.68 eV, where ε is 1.6 + 11i along a, −1.5 + 10i along b and 0.58 + 10i along c."]}, "run_times": {"this_property": ["r²SCAN single point with independent-particle optics (12 atoms, 216 k-points, 108-point k-mesh for the optics, 191 bands, k·p interpolation between the k-points): 98 s on 4 vCPUs (Intel Xeon)."]}}